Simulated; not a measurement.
{"formula": "InOBr", "space_group": "Pmmn", "property": "spin–orbit splittings at the band edges", "method": {"name": "r²SCAN with spin–orbit coupling", "program": "dft", "known_error": "In our tests on 11 semiconductors with no atom heavier than tellurium, r²SCAN's split-off energies were typically 5% under the measured ones (in Carrier and Wei, arXiv:cond-mat/0403409), while its gaps are usually too narrow, and its spin splittings have had only one test against measurement (Sakano et al., arXiv:1205.3005)."}, "notes": ["The bands, and so the gap, were made self-consistent with spin–orbit coupling, with no atom moved.", "The crystal has an inversion, which with time reversal keeps every level twofold, so no band's spins are split.", "Coordinates of k are in the reciprocal axes of the conventional cell.", "The remaining notes are on the crystal's structure and ground state.", "The gap in r²SCAN+rVV10 is typically 20 to 30% too narrow, by our tests."], "caution": "The crystal's structure or ground state is in some doubt; see the notes after the results.", "values": {"r²SCAN_gap_without_the_coupling_eV": 2.73, "r²SCAN_gap_with_the_coupling_eV": 2.62, "valence_top_at": "zone-boundary point k = (0, 0, 0.5)", "conduction_bottom_at": "Γ", "valence_spin_splitting_meV": 0, "valence_spin_splitting_coefficient_α_eV_Å": 0, "conduction_spin_splitting_meV": 0, "conduction_spin_splitting_coefficient_α_eV_Å": 0}, "structure": {"origin_choice": 2, "cell": {"a": 3.632, "b": 4.054, "c": 8.656}, "sites": [["In", "2a", 0.25, 0.25, 0.1145], ["O", "2b", 0.25, 0.75, 0.0379], ["Br", "2b", 0.25, 0.75, 0.66]], "relaxed_in": "r²SCAN+rVV10", "starting_structure": "a calculated one from the Alexandria database"}, "ground_state": {"method": "r²SCAN+rVV10", "program": "dft", "energy_above_hull_meV_per_atom": 0, "magnetic_order": "none"}, "notes_on_the_results": {"notes": ["Without the coupling, neither edge is a threefold level that lies clear of the other bands, so no split-off energy is given.", "The remaining notes are on the crystal's structure and ground state.", "The crystal's relaxation moved far from the starting structure.", "The crystal's relaxation began in space group P-1 with 6 atoms in the primitive cell, and ended within 0.03 Å of the higher symmetry of space group Pmmn."]}, "run_times": {"this_property": ["r²SCAN single point, 2 runs (6 atoms): 5 s (72 k-points) and 28 s (294 k-points) on 4 vCPUs (Intel Xeon).", "r²SCAN single point with band energies, 2 runs (6 atoms, 72 k-points): 8 s (bands at 42 k-points) and 18 s (bands at 233 k-points) on 4 vCPUs (Intel Xeon).", "r²SCAN+SOC single point with band energies (6 atoms, 72 k-points, with a search for the band edges over many further k-points): 6 s on 16 vCPUs (AMD EPYC).", "Together these used 5.5 vCPU-minutes."]}}